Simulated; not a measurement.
{"formula": "FePt6Zn", "space_group": "P4/mmm", "property": "plasma frequency and Fermi velocity", "method": {"name": "r²SCAN", "program": "The DFT code and BoltzTraP2 26.3.1", "known_error": "In our tests on 28 metals, its plasma frequencies missed the measured ones by 13% in the median and were mostly too high, most of all in the magnets Fe and FeSn, at 1.7 and 2.6 times the measured."}, "notes": ["BoltzTraP2 interpolated the bands from 405 irreducible k-points. The sums over the Fermi surface are at 300 K, without spin–orbit coupling. The plasma frequency is Drude's, unscreened. All electrons are taken to have one mean free path λ, which isn't calculated. Correlations that make electrons heavier are left out.", "These are the figures of the magnetic order that is given, and can change much with that order.", "The remaining notes are on the crystal's structure and ground state.", "r²SCAN can give a metal moments that are too large, or that the real one lacks, and can choose the wrong order."], "structure": {"cell": {"a": 3.895, "c": 7.759}, "sites": [["Fe", "1a", 0, 0, 0], ["Pt", "1c", 0.5, 0.5, 0], ["Pt", "1d", 0.5, 0.5, 0.5], ["Pt", "4i", 0, 0.5, 0.2468], ["Zn", "1b", 0, 0, 0.5]], "relaxed_in": "r²SCAN", "starting_structure": "a calculated one from the Open Quantum Materials Database"}, "values": {"plasma_frequency_eV": 5.44, "rms_fermi_velocity_1e5_m_per_s": 4.64, "resistivity_times_mean_free_path_1e-16_ohm_m2": 8.48, "lowest_plasma_frequency_eV": 5.22, "highest_plasma_frequency_eV": 5.55, "resistivity_times_mean_free_path_along_best_axis_1e-16_ohm_m2": 8.3, "resistivity_times_mean_free_path_along_worst_axis_1e-16_ohm_m2": 8.87, "spin_polarisation_of_current_percent": 32}, "ground_state": {"method": "r²SCAN", "program": "dft", "energy_above_hull_meV_per_atom": 0, "magnetic_order": "ferromagnetic"}, "notes_on_the_results": {"notes": ["The plasma frequency is 5.55 eV in the ab plane and 5.22 along c, with a root mean square of 5.44.", "The resistivity times λ is 8.30 × 10⁻¹⁶ Ω m² in the ab plane and 8.87 along c, with a harmonic mean of 8.48.", "The mean plasma frequency is 4.43 eV for the majority spin and 3.16 eV for the minority spin, which add in squares. In these sums the two spins have 0.45 and 0.33 states per eV and atom, with root-mean-square velocities of 4.98 and 4.15 × 10⁵ m/s. With one relaxation time, the current's spin polarisation is 32%, in favour of the majority spin."]}, "run_times": {"this_property": ["r²SCAN single point with band energies, 5 runs (8 atoms, 800 k-points, spin-polarised): from 21 s (bands at 72 k-points) to 31 s (bands at 320 k-points) on 16 vCPUs (AMD EPYC), summing to 2.2 min.", "BoltzTraP2, band interpolation and Boltzmann transport, 3 runs (8 atoms, 16 bands): from 18 s (72 irreducible k-points) to 28 s (405 irreducible k-points) on 4 vCPUs (AMD EPYC), summing to 65 s.", "Together these used 39 vCPU-minutes."]}}